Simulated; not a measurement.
{"subject": "A step of wet etching: the Ti–N bond of Ti(NH₂)₃–NHTi(NH₂)₃, attacked in water by H₃O⁺ (hydrolysis), with 3 further water molecules", "context": "The cluster is a free molecule that stands for one site of a nitrogen-rich nitride of Ti, with no lattice to hold it. A metal starts with at most four neighbours here, fewer than it has in many solids, and so may react far more easily than its film. Its levels include its uptake of water, which is taken to be fast, so they aren't like for like with a nonmetal's. It can take up only the case's own few waters, which it shares with any second metal, so it may still have too few. The etchant is met in acid baths. Clusters and etchants are crossed systematically, so this needn't be a workable etch, and one step's rate isn't a film's etch rate.", "cluster_smiles": "[NH2][Ti]([NH2])([NH2])[NH:2][Ti:1]([NH2])([NH2])[NH2]", "etchant_smiles": "[OH3+:3]", "numbered_atoms": "1 is the centre, 2 leaves it, and 3 or an atom like it attacks. Protons on N, O, S and halogens are free to move, so the names are of the starting forms.", "total_charge": 1, "method": {"search": "A learned potential (OrbMol-v2), with a correction for the solvent that we fitted to DFT, searched at random for the complexes, intermediates and saddles, with protons passing directly or by way of the other molecules. It kept only paths on which the named etchant breaks the named bond, though a water may bind the centre too, and which leave the cluster's other bonds whole. So an attack by another of the molecules, on another bond or on a capping group may be faster. It also left out structures with a further bridge to a metal, which can be much lower. Most of that search ran on a quicker network that we taught to copy the potential, which then refined the lowest. A second search tried more of the waters on each metal, and other ways of sharing them and their protons, at the minima and saddles of the likelier paths, and a third did so again at those that then seemed to decide the barrier. DFT converged those that seemed clearly lower, and ωB97M-V chose among them. B3LYP-D4 binds each of a metal's ligands about 10 kJ/mol more weakly than ωB97M-V. That, and its liking for H₃O⁺, were then allowed for in choosing those forms, the paths and the side wells. All structures are closed shells, so no path by way of radicals, or of the solid's own electrons and holes, was searched.", "structures_and_vibrations": "B3LYP-D4 in PySCF, in a C-PCM continuum of water with SMD's radii (but at least 2 Å for metals), then converged the lowest candidates, followed each saddle downhill to both its ends by relaxations in short steps, and gave the vibrations, by differences of its forces. Its basis is def2-SVP on H to F, and def2-TZVP on heavier atoms without the main groups' f functions, with diffuse functions on N, chalcogens and halogens. Every structure, vibration and energy here is from DFT or beyond. ", "energies": "Final energies are single points by PySCF, in the def2-TZVPD basis with density fitting, in SMD's continuum of water at 25 °C, with SMD18's radii for Br and I and at least 2 Å for each metal. Elements past Kr have def2's scalar-relativistic core potentials, and there is no other relativity, no spin–orbit coupling and no counterpoise correction. The second continuum is C-PCM, with 1.2 times the van der Waals radii (1.32 Å for H, and at least 2.4 Å for metals) and no surface tensions. The values in a vacuum are on the same structures. There most ions with two or more negative charges don't bind their last electrons, which only the basis holds in. CCSD(T) is a composite estimate of its basis limit in a vacuum, with ωB97M-V's solvation energy added: Hartree–Fock in quadruple zeta, MP2's correlation extrapolated from triple and quadruple zeta (both by PySCF), and Psi4's DLPNO-CCSD(T) less its local MP2 in triple zeta, with its normal cut-offs, but for a tight one on pairs and looser ones on triples. The bases are jun-cc-pV(n+d)Z for H, B to F and Al to Cl, cc-pwCVnZ for the d block, and aug-cc-pwCVnZ less its highest diffuse shell for the heavier p block, with core potentials from Cu on. The d block's outer cores and the heavier p block's d shells are correlated, and other cores are frozen. On 14 small reactions of ours, the local approximation was 0.014 eV (0.6% of their mean size) from canonical CCSD(T) on average, and at most 0.04 eV (3%), and bound every complex a little too weakly.", "charges_and_bond_orders": "Charges, Wiberg's bond orders (both in intrinsic atomic orbitals) and frontier levels are ωB97M-V's in SMD. Atoms are numbered by their lines in that point's own structure, and angles are in degrees.", "free_energies": "A free energy adds to each method's energy the zero-point and thermal terms of a rigid rotor and harmonic oscillator, with Grimme's free-rotor entropy for soft modes, at 1 mol/L. Each state is the lowest arrangement that was found for it, with no symmetry number or entropy of conformers, so values are for one bond. Changes of conformer and of hydrogen bonds, the moves of protons away from an intermediate's centre or within the reactants' and products' complexes, and a metal's uptake of water are all taken to be fast.", "barriers_and_rates": "The barrier is the largest rise in free energy along the path, from the separate reactants, their complex, or any intermediate that is reached before that rise's top. B3LYP-D4, with estimated thermal terms, judges which minima off the path are so reached. But where such a minimum seemed deep enough to raise the barrier, and its way in lay within about 30 kJ/mol of that top, ωB97M-V at 25 °C settles it for all methods. Every method's barrier is along the path that is lowest by ωB97M-V, which needn't be its own lowest. Rates are Eyring's, with no tunnelling or recrossing. The continuum is that of pure water at 25 °C at every temperature, which is a rough stand-in for a hot or concentrated bath, and its own entropy is counted in the energy. Bringing molecules together costs a gas's entropy here, so a barrier from the separate reactants probably grows too fast with temperature, by roughly 15 kJ/mol in 100 K, and these rates give no reliable activation energy."}, "known_errors": "These calculations missed their check against measurements, in every method. On 31 measured rates of molecules in water, ωB97M-V's barriers are 13 kJ/mol (17%) off on average, which is over a hundredfold in rate. It orders 49 of 53 clearly different pairs of molecules' rates rightly, but its differences are about as far off as the measured ones are large. Against 19 etch rates of Si, Ge and their compounds, each taken as one site's barrier, it's 27 kJ/mol (30%) off, and orders only 16 of 21 clear pairs rightly, so it doesn't predict selectivities. Its 22 activation energies are 30 kJ/mol (51%) too low on average. No molecule tested an oxidation, fluoride's attack on Si, or any bond of Si or Ge but Si–O, and nothing tested HfO₂, ZrO₂, a low-k film or any III–V compound but AlN. For metals, ωB97M-V's barriers are 15 kJ/mol (29%) too low on average for eight exchanges on dissolved Al and Ga. Against nine etch rates of metals' oxides they are 44 (54%) too low, and order only 8 of 14 clear pairs rightly. Water's own path also runs in such a bath, so a barrier above water's doesn't mean that this etchant slows the step. In our own tests, three new searches in place of the one, with an earlier and less thorough way of following them up, moved 102 barriers by 4 kJ/mol (6%) on average, 13 of them by over 10, and by at most 26. Converging and vibrating the structures again in a triple-zeta basis on every atom moved 21 smaller cases' barriers by 1.2 kJ/mol (1.4%) on average, and by at most 4. The forces leave out the grid's response. Adding it, on a finer grid, moved 34 structures' free energies by 0.3 kJ/mol on average (0.4% of a typical barrier), and by at most 3.", "separate_reactants": {"about": "The zero of every level is the cluster alone at 1 mol/L, and the etchant together with its waters at 1 mol/L, each in the continuum. The cluster's form has N(Ti)(Ti) and NH₃(Ti) in place of the named form's NH(Ti)(Ti) and NH₂(Ti), since none was found that is clearly lower by ωB97M-V. Its metal has taken up no more water there, so the other levels include any that it then binds.", "cluster": {"centre": "Ti6", "centre's_charge": 1.23, "centre's_neighbours": [{"atoms": "Ti6–N5", "group": "N(Ti), which leaves", "length_ang": 1.759, "bond_order": 1.61, "charge": -0.86, "hydrogen_bonds_accepted": 0}, {"atoms": "Ti6–N7", "group": "NH₂", "length_ang": 1.918, "bond_order": 0.99, "charge": -0.95, "hydrogen_bonds_accepted": 0, "angle_from_the_leaving_atom": 112}, {"atoms": "Ti6–N8", "group": "NH₃", "length_ang": 2.16, "bond_order": 0.41, "charge": -0.79, "hydrogen_bonds_accepted": 0, "angle_from_the_leaving_atom": 105}, {"atoms": "Ti6–N9", "group": "NH₂", "length_ang": 1.919, "bond_order": 0.99, "charge": -0.95, "hydrogen_bonds_accepted": 0, "angle_from_the_leaving_atom": 112}], "highest_filled_eV": -8.664, "lowest_empty_eV": 0.564, "imaginary_modes_counted_as_real_per_cm": ["62i"]}, "etchant_with_its_waters": {"molecules": "H₃O⁺ + 3 H₂O", "highest_filled_eV": -12.24, "imaginary_modes_counted_as_real_per_cm": ["30i"]}}, "mechanism": "hydrolysis, in which the metal's uptake of water isn't counted as a step of its own", "lowest_path_found": [{"point": "the reactants' complex", "molecules": "Ti₂H₂₂N₇O₄⁺", "free_energy_at_25_C_kJ_per_mol": {"ωB97M-V": -510.0, "PBE0-D3(BJ)": -485.7, "r²SCAN-D4": -500.1, "LC-ωPBE-D3(BJ)": -544.7, "ωB97M-V in C-PCM": -501.0}, "energy_without_thermal_terms_by_ωB97M-V_kJ_per_mol": -630.1, "centre": "Ti6", "centre's_charge": 1.36, "centre's_neighbours": [{"atoms": "Ti6–N5", "group": "NH₂(Ti), which leaves", "length_ang": 2.129, "bond_order": 0.49, "charge": -0.92, "hydrogen_bonds_accepted": 0}, {"atoms": "Ti6–N7", "group": "NH₃", "length_ang": 2.252, "bond_order": 0.33, "charge": -0.8, "hydrogen_bonds_accepted": 0, "angle_from_the_leaving_atom": 88}, {"atoms": "Ti6–N8", "group": "NH₃", "length_ang": 2.243, "bond_order": 0.34, "charge": -0.78, "hydrogen_bonds_accepted": 0, "angle_from_the_leaving_atom": 163}, {"atoms": "Ti6–N9", "group": "NH₃", "length_ang": 2.444, "bond_order": 0.19, "charge": -0.84, "hydrogen_bonds_accepted": 0, "angle_from_the_leaving_atom": 83}, {"atoms": "Ti6–O12", "group": "OH", "length_ang": 1.899, "bond_order": 0.81, "charge": -0.87, "hydrogen_bonds_accepted": 0, "angle_from_the_leaving_atom": 98}, {"atoms": "Ti6–O13", "group": "O", "length_ang": 1.675, "bond_order": 1.8, "charge": -0.74, "hydrogen_bonds_accepted": 1, "angle_from_the_leaving_atom": 97}]}, {"point": "saddle 1", "what": "Between the two ends of its descents, Ti6–N5 breaks.", "unstable_mode_per_cm": "72i", "that_mode_mostly_changes": ["N5–Ti6"], "free_energy_at_25_C_kJ_per_mol": {"ωB97M-V": -460.7, "PBE0-D3(BJ)": -443.0, "r²SCAN-D4": -462.4, "LC-ωPBE-D3(BJ)": -493.6, "ωB97M-V in C-PCM": -451.8}, "energy_without_thermal_terms_by_ωB97M-V_kJ_per_mol": -579.6, "centre": "Ti6", "centre's_charge": 1.35, "centre's_neighbours": [{"atoms": "Ti6–N5", "group": "NH₂(Ti), which leaves", "length_ang": 3.378, "bond_order": 0.04, "charge": -0.95, "hydrogen_bonds_accepted": 0}, {"atoms": "Ti6–N7", "group": "NH₃", "length_ang": 2.182, "bond_order": 0.4, "charge": -0.79, "hydrogen_bonds_accepted": 0, "angle_from_the_leaving_atom": 90}, {"atoms": "Ti6–N8", "group": "NH₃", "length_ang": 2.183, "bond_order": 0.38, "charge": -0.78, "hydrogen_bonds_accepted": 0, "angle_from_the_leaving_atom": 66}, {"atoms": "Ti6–N9", "group": "NH₃", "length_ang": 2.224, "bond_order": 0.34, "charge": -0.8, "hydrogen_bonds_accepted": 0, "angle_from_the_leaving_atom": 69}, {"atoms": "Ti6–O12", "group": "OH", "length_ang": 1.844, "bond_order": 0.95, "charge": -0.85, "hydrogen_bonds_accepted": 0, "angle_from_the_leaving_atom": 80}, {"atoms": "Ti6–O13", "group": "O", "length_ang": 1.655, "bond_order": 1.9, "charge": -0.72, "hydrogen_bonds_accepted": 0, "angle_from_the_leaving_atom": 165}]}, {"point": "the products' complex", "molecules": "TiH₁₃N₄O₂⁺ + TiH₉N₃O₂", "free_energy_at_25_C_kJ_per_mol": {"ωB97M-V": -501.1, "PBE0-D3(BJ)": -486.0, "r²SCAN-D4": -508.0, "LC-ωPBE-D3(BJ)": -536.4, "ωB97M-V in C-PCM": -483.3}, "energy_without_thermal_terms_by_ωB97M-V_kJ_per_mol": -622.8, "centre": "Ti6", "centre's_charge": 1.29, "centre's_neighbours": [{"atoms": "Ti6–N5", "group": "NH₃(Ti), which leaves", "length_ang": 4.099, "bond_order": 0, "charge": -0.79, "hydrogen_bonds_accepted": 0}, {"atoms": "Ti6–N7", "group": "NH₃", "length_ang": 2.221, "bond_order": 0.36, "charge": -0.79, "hydrogen_bonds_accepted": 0}, {"atoms": "Ti6–N8", "group": "NH₃", "length_ang": 2.206, "bond_order": 0.37, "charge": -0.79, "hydrogen_bonds_accepted": 0}, {"atoms": "Ti6–N9", "group": "NH₃", "length_ang": 2.262, "bond_order": 0.31, "charge": -0.81, "hydrogen_bonds_accepted": 0}, {"atoms": "Ti6–O12", "group": "O", "length_ang": 1.726, "bond_order": 1.49, "charge": -0.89, "hydrogen_bonds_accepted": 1}, {"atoms": "Ti6–O13", "group": "O", "length_ang": 1.714, "bond_order": 1.56, "charge": -0.88, "hydrogen_bonds_accepted": 1}], "imaginary_modes_counted_as_real_per_cm": ["39i"]}], "barrier": {"at_25_C_kJ_per_mol": {"ωB97M-V": 49.3, "PBE0-D3(BJ)": 42.7, "r²SCAN-D4": 37.7, "LC-ωPBE-D3(BJ)": 51.1, "ωB97M-V in C-PCM": 49.2}, "range_over_the_methods_kJ_per_mol": 13.4, "that_range_as_percent_of_ωB97M-V's_barrier": 27, "by_ωB97M-V_it_runs": "from the reactants' complex to saddle 1", "its_parts_by_ωB97M-V_kJ_per_mol": {"energy_in_a_vacuum": 99.2, "the_continuum": -48.7, "zero_point_energy": -3.3, "thermal_enthalpy": -1.9, "minus_T_times_entropy": 4.0}, "the_same_rise_by_the_structures'_B3LYP-D4_kJ_per_mol": 24.9}, "rates": [{"celsius": 25, "barrier_by_ωB97M-V_kJ_per_mol": 49.3, "log10_of_the_rate_per_second_with_1_mol_per_L_of_etchant": {"ωB97M-V": 4.1, "PBE0-D3(BJ)": 5.3, "r²SCAN-D4": 6.2, "LC-ωPBE-D3(BJ)": 3.8, "ωB97M-V in C-PCM": 4.2}}, {"celsius": 80, "barrier_by_ωB97M-V_kJ_per_mol": 50.1, "log10_of_the_rate_per_second_with_1_mol_per_L_of_etchant": {"ωB97M-V": 5.5, "PBE0-D3(BJ)": 6.4, "r²SCAN-D4": 7.2, "LC-ωPBE-D3(BJ)": 5.2, "ωB97M-V in C-PCM": 5.5}}, {"celsius": 160, "barrier_by_ωB97M-V_kJ_per_mol": 51.4, "log10_of_the_rate_per_second_with_1_mol_per_L_of_etchant": {"ωB97M-V": 6.8, "PBE0-D3(BJ)": 7.6, "r²SCAN-D4": 8.2, "LC-ωPBE-D3(BJ)": 6.5, "ωB97M-V in C-PCM": 6.8}}], "net_reaction": {"about": "That bond's reaction with the neutral reagent, between separate molecules in the continuum with no explicit water, each at 1 mol/L but for water, which is pure. The form of [NH2][Ti]([NH2])([NH2])[NH][Ti]([NH2])([NH2])[NH2] that is used has N(Ti)(Ti) and NH₃(Ti) in place of the named form's NH(Ti)(Ti) and NH₂(Ti), since none was found that is clearly lower by ωB97M-V. The form of [NH2][Ti]([NH2])([NH2])[OH] that is used has NH₃(Ti) and O(Ti) in place of the named form's NH₂(Ti) and OH(Ti), since none was found that is clearly lower by ωB97M-V. Against eight measured equilibria, ωB97M-V's net reactions are 28 kJ/mol (109%) too favourable for the four in which HF replaces a borate's OH, and 6 (47%) off on average for the rest.", "smiles": "O + [NH2][Ti]([NH2])([NH2])[NH][Ti]([NH2])([NH2])[NH2] >> [NH2][Ti]([NH2])([NH2])[NH2] + [NH2][Ti]([NH2])([NH2])[OH]", "free_energy_at_25_C_kJ_per_mol": {"ωB97M-V": -93.4, "PBE0-D3(BJ)": -85.6, "r²SCAN-D4": -88.4, "LC-ωPBE-D3(BJ)": -100.4, "CCSD(T)": -78.3, "ωB97M-V in C-PCM": -88.3}, "energy_without_thermal_terms_by_ωB97M-V_kJ_per_mol": -76.7}, "starts_in_the_search": 13011, "series": ["M(NH₂)₃–NHM(NH₂)₃, in which what changes is the element M", "Ti(NH₂)₃–NHTi(NH₂)₃ with each etchant"], "structures_ang": {"the separate cluster": ["N 2.325 -2.134 0.810", "Ti 0.599 -1.329 1.126", "N 0.876 0.056 2.472", "N -0.730 -2.518 1.861", "N -0.024 -0.660 -0.457", "Ti -0.499 0.950 -0.985", "N 0.968 2.184 -0.927", "N -0.995 0.728 -3.076", "N -2.111 1.529 -0.122", "H 2.851 -2.657 1.512", "H 2.803 -2.211 -0.088", "H 1.640 0.731 2.434", "H 0.125 0.445 3.043", "H -1.644 -2.730 1.460", "H -0.568 -3.133 2.661", "H -1.318 1.605 -3.498", "H 1.939 1.999 -0.675", "H 0.845 3.192 -1.050", "H -1.740 0.040 -3.222", "H -0.193 0.414 -3.630", "H -2.703 1.005 0.523", "H -2.448 2.494 -0.171"], "the reactants' complex": ["N -1.296 -1.728 -0.532", "Ti -1.224 0.321 -1.466", "N -3.038 -0.529 -2.473", "N -0.016 -1.045 -3.089", "N 0.711 0.536 -0.605", "Ti 1.464 -0.139 1.268", "N -0.574 0.262 2.138", "N 1.902 -0.344 3.459", "N 1.548 2.256 1.745", "O -1.057 1.615 -2.846", "O -2.083 1.104 -0.260", "O 3.312 0.139 0.928", "O 1.229 -1.777 1.011", "H -0.424 -1.913 -0.014", "H -2.061 -1.809 0.141", "H -3.666 -1.005 -1.820", "H -3.578 0.233 -2.891", "H 0.546 -0.430 -3.683", "H 0.634 -1.719 -2.676", "H -1.474 2.473 -2.683", "H -1.202 0.635 1.409", "H -1.008 -0.593 2.492", "H 1.201 -0.902 3.954", "H 2.795 -0.828 3.580", "H 2.309 2.676 1.205", "H 0.699 2.766 1.491", "H -0.577 0.931 2.911", "H 1.982 0.542 3.966", "H -2.842 -1.193 -3.227", "H 1.735 2.489 2.724", "H -1.417 -2.491 -1.202", "H 1.382 0.146 -1.273", "H -0.613 -1.582 -3.723", "H 3.831 -0.643 0.690", "H 0.869 1.547 -0.649"], "saddle 1": ["N 0.116 3.602 0.112", "Ti 0.064 1.317 -0.244", "N 2.669 1.851 -0.297", "N 0.228 2.151 -2.352", "N 0.675 -0.430 -0.912", "Ti -0.874 -2.401 1.353", "N -2.523 -0.977 1.453", "N 0.869 -3.311 0.404", "N -1.771 -2.648 -0.667", "O -1.603 1.122 -0.313", "O 0.437 1.163 1.666", "O 0.131 -1.350 2.486", "O -1.434 -3.686 2.233", "H 0.214 3.801 1.110", "H 0.883 4.086 -0.361", "H 3.048 2.002 -1.234", "H 3.179 1.056 0.094", "H 1.184 2.399 -2.615", "H -0.347 2.980 -2.518", "H -1.907 -1.751 -1.144", "H -2.642 -0.628 2.407", "H -2.302 -0.161 0.851", "H 1.291 -2.598 -0.200", "H 1.572 -3.580 1.098", "H -1.240 -3.240 -1.312", "H -2.699 -3.074 -0.588", "H -3.432 -1.342 1.157", "H 0.684 -4.138 -0.170", "H 0.313 -0.409 2.196", "H 2.938 2.667 0.258", "H -0.749 4.055 -0.194", "H 0.162 -0.932 -1.637", "H -0.082 1.442 -3.020", "H 1.273 1.532 1.986", "H 1.672 -0.572 -1.084"], "the products' complex": ["N 2.629 2.600 -0.940", "Ti 0.594 1.715 -0.355", "N 0.126 2.908 -2.446", "N 0.228 3.733 0.488", "N 1.251 0.068 -1.638", "Ti -1.114 -2.268 0.759", "N -2.771 -3.498 -0.064", "N 0.499 -1.621 2.118", "N -1.093 -3.979 2.239", "O -1.184 1.232 -0.485", "O 1.146 1.039 1.075", "O -2.048 -0.829 0.944", "O -0.163 -2.241 -0.666", "H 2.881 2.409 -1.914", "H 3.375 2.204 -0.364", "H -0.875 3.112 -2.487", "H 0.609 3.801 -2.576", "H 0.335 2.349 -3.277", "H -0.022 4.451 -0.197", "H -1.392 -3.655 3.164", "H -3.545 -3.625 0.594", "H -2.480 -4.434 -0.360", "H 0.803 -0.683 1.806", "H 1.323 -2.227 2.108", "H -1.688 -4.781 2.013", "H -0.148 -4.353 2.364", "H -3.165 -3.041 -0.890", "H 0.211 -1.532 3.096", "H -1.539 0.483 0.085", "H -0.548 3.683 1.154", "H 2.688 3.616 -0.828", "H 0.747 -0.790 -1.329", "H 1.032 4.091 1.011", "H 2.252 -0.134 -1.569", "H 1.046 0.198 -2.631"]}, "run_times": ["search by a learned potential (OrbMol-v2) plus a model of solvation (35 atoms): 1,078 s on 32 vCPUs (AMD EPYC).", "convergence of saddles, with the descents to their ends, by B3LYP-D4 in C-PCM water, in PySCF, 3 runs (35 atoms): 1,319 to 1,760 s each on 16 vCPUs (AMD EPYC, Intel Xeon).", "relaxation of the lowest candidates by B3LYP-D4 in C-PCM water, in PySCF, 5 runs (35 atoms): 185 to 1,041 s each on 16 vCPUs (AMD EPYC, Intel Xeon).", "search by a learned potential (OrbMol-v2) plus a model of solvation, 12 runs (12 to 35 atoms): 29 to 1,307 s each on 16 vCPUs (AMD EPYC, Intel Xeon).", "vibrations by B3LYP-D4 in C-PCM water, in PySCF, 3 runs (35 atoms): 1,636 to 1,797 s each on 32 vCPUs (AMD EPYC).", "def2-TZVPD single points in PySCF, in four functionals in SMD water, and in ωB97M-V also in C-PCM and a vacuum, 5 runs (35 atoms): 1,286 to 2,503 s each on 8 vCPUs (AMD EPYC, Intel Xeon).", "relaxation of the lowest candidates by B3LYP-D4 in C-PCM water, in PySCF, 3 runs (22 atoms): 422 to 673 s each on 8 vCPUs (AMD EPYC).", "vibrations by B3LYP-D4 in C-PCM water, in PySCF, 3 runs (22 atoms): 605 to 843 s each on 16 vCPUs (AMD EPYC, Intel Xeon).", "def2-TZVPD single points in PySCF, in four functionals in SMD water, and in ωB97M-V also in C-PCM and a vacuum, 8 runs (3 to 22 atoms): 18 to 922 s each on 4 vCPUs (AMD EPYC, Intel Xeon).", "relaxation of the lowest candidates by B3LYP-D4 in C-PCM water, in PySCF, 5 runs (3 to 13 atoms): 17 to 206 s each on 4 vCPUs (AMD EPYC, Intel Xeon).", "vibrations by B3LYP-D4 in C-PCM water, in PySCF, 5 runs (3 to 13 atoms): 7 to 375 s each on 4 vCPUs (AMD EPYC, Intel Xeon).", "search by a learned potential (OrbMol-v2) plus a model of solvation (3 atoms): 10 s on 4 vCPUs (AMD EPYC)."]}